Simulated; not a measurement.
{"property": "core-level binding energies and their shifts (XPS)", "surface": "bare W(110)", "species": "benzaldehyde (benzaldehyde), adsorbed whole. Its O is bonded to 1 W of the surface; 5 of its C are each bonded to 1 W of the surface; 2 of its C are each bonded to 2 W of the surface.", "structure_from": "r²SCAN+rVV10 in our DFT code relaxed it, after a search with a learned potential. It's the lowest structure found in which the adsorbate stays whole, and its reactions, which may lead lower, weren't searched for. In that functional it lies at -4.87 eV from the clean slab and the free adsorbate.", "series": ["Core levels after adsorption of aldehydes and ketones on bare W(110), changing the groups on the carbonyl", "Core levels after adsorption of substituted benzenes on bare W(110), changing the substituent", "Core levels after adsorption of benzaldehyde on the close-packed faces of bare metals, changing the metal", "Core levels after adsorption of benzaldehyde on the metals, nitrides and oxides that meet in selective deposition, changing the surface"], "slab": "The slab was cut from the bulk crystal, with 4 atomic layers. The lowest 2 are held at the bulk's places. Here its cell has 64 W, O, 7 C and 6 H in all, on 1.13 nm², which makes 0.88 of the added species per nm².", "definition": "A binding energy is the energy that takes one electron out of that atom's core shell, with the other electrons relaxed and the nuclei held, as in the main line of an X-ray photoelectron spectrum (XPS). It counts from the Fermi level. For a shift from a gas, the clean face's work function is added. A shift is this line less the other, so that a positive one is a higher binding energy. Its initial-state part is the change in the depth of the shell's Kohn–Sham level without a hole, and its final-state part is the rest, which is negative where the hole is better screened. Satellites, multiplets and vibrations are left out.", "method": "Plane-wave PAW DFT in VASP 6.6.1, in r²SCAN, RPBE and PBEsol, all on that one structure, with a cutoff of 450 eV, real-space projectors, Gaussian smearing of 0.15 eV, a Γ-centred 3×3 mesh, and the Coulomb kernel cut off across the vacuum. The PAW files are W_sv_GW, O, C and H. Each energy is the difference of two self-consistent total energies, with and without the hole (ΔSCF). The hole is spherical and has no spin, and the rest of the core is frozen. The runs have no spin. The electron goes to the Fermi level. Our own classical correction, for a charge and its mirror image with the calculated dipole, takes out the repulsion of the hole's periodic images. Charges are Bader's, from critic2, and count the hole's own. They're only a rough guide to a shift, since a hole makes its atom's basin swell, and the border between two atoms of one element moves easily. So a species' gain of Bader electrons overstates what the hole draws from the slab, most of all where its atom is bonded to the surface. A bond here is a distance within about 0.4 Å of the sum of two covalent radii.", "scale": "The calculation gives only differences, so each functional is made to match one measured line of each element, which no shift depends on: O 1s at 539.9 eV in H2O gas (as given by Ozaki et al., 2016); C 1s at 290.84 eV in CH4 gas (as given by Wang and Chong, 2025); W 4f7/2 at 31.4 eV from the Fermi level in tungsten (as given by the X-Ray Data Booklet).", "known_errors": "Our lab check was on faces of metals, clean and with atoms or small molecules. r²SCAN missed 19 measured shifts of the substrate's own top atoms by 0.07 eV on average, or 20% of their mean size (RPBE by 0.06 eV and PBEsol by 0.06 eV), and by 0.1 at most, and had the right sign in 15 of the 15 of 0.2 eV or more. It missed 34 binding energies by 0.20 eV on average, or 0.05% (RPBE by 0.26 eV and PBEsol by 0.27 eV), and by 0.7 at most. In a change of those from one species or surface to another it missed by 0.29 eV, or 23% of the changes' mean size. That met our own marks. It had no case like this one, with such a species on this sort of substrate, so these values' errors may be larger. On the molecules by which we chose the PAW files, r²SCAN's shifts differed on average from those of all-electron PySCF, whose whole core relaxes, by 0.03 eV for O (2%; 8 molecules; 0.05 eV in the final-state part alone), 0.05 eV for C (1%; 10 molecules; 0.03 eV in the final-state part alone) and 0.07 eV for W (1%; 4 molecules; 0.03 eV in the final-state part alone). In tests on Al, Cu or Ru, a line moved by 0.02 eV on average and 0.07 at most with the holes twice as far apart, at the same coverage (6 holes, in PBEsol); by 0.01 eV on average and 0.02 at most with a finer k-mesh (6 holes, in PBEsol); by 0.04 eV on average and 0.14 at most with a cutoff of 600 eV and exact projectors (6 holes, in r²SCAN). At the top of a tall species the holes' distance moved one by 0.11 eV. No thicker slab of a metal was tested. No shift of a surface species from a free molecule was checked against measurements, and such a one also has the error of the face's vacuum level. The lines are for this coverage, and include the field of the species in the other cells. In three PBEsol tests outside metals, a quarter of the coverage moved a line by 0.14 to 0.37 eV, or 14 to 27% of the species' change to the vacuum level. A line also depends on its structure: bonds 0.02 Å shorter moved one molecule's Hf 4f by 0.22 eV.", "substrate": {"about": "Its own lines are of a hole in a supercell of 64 atoms of the bulk crystal, at the slab's calculated lattice. The scales' crystals have lattices of their own, so even a pure metal's line can differ a little from the one that sets its scale.", "binding_energy_eV": {"W 4f7/2": {"r²SCAN": 31.39, "RPBE": 31.39, "PBEsol": 31.39}}, "clean_face's_work_function_eV": {"r²SCAN": 4.92, "RPBE": 4.68, "PBEsol": 4.92}, "work_function_with_the_species_in_r²SCAN_eV": 4.15}, "lines": [{"line": "O 1s", "atom": "O1", "which_is": "O in benzaldehyde, bonded to C, and to W of the surface", "atoms_like_it_with_itself": 1, "bond_lengths_ang": {"C": [1.38], "surface W": [1.97]}, "height_over_the_clean_face's_outermost_heavy_atom_ang": 2.1, "binding_energy_eV": {"r²SCAN": 531.03, "RPBE": 531.07, "PBEsol": 531.22}, "shifts": [{"from": "free benzaldehyde's O bonded to C", "eV": {"r²SCAN": -1.45, "RPBE": -1.56, "PBEsol": -1.36}, "initial-state_part_in_r²SCAN_eV": 1.61, "final-state_part_in_r²SCAN_eV": -3.06}], "in_r²SCAN": {"bader_charge_without_and_with_the_hole_e": [-1.12, -0.71], "species'_gain_of_bader_electrons_with_the_hole": 0.69, "correction_for_the_hole's_images_already_included_eV": 0.0}}, {"line": "C 1s", "atom": "C2", "which_is": "C in benzaldehyde, bonded to H, O and C, and to 2 W of the surface", "atoms_like_it_with_itself": 1, "bond_lengths_ang": {"H": [1.11], "O": [1.38], "C": [1.46], "surface W": [2.33, 2.72]}, "height_over_the_clean_face's_outermost_heavy_atom_ang": 2.0, "binding_energy_eV": {"r²SCAN": 285.83, "RPBE": 285.81, "PBEsol": 285.93}, "shifts": [{"from": "free benzaldehyde's C bonded to H, O and C", "eV": {"r²SCAN": -2.28, "RPBE": -2.3, "PBEsol": -2.14}, "initial-state_part_in_r²SCAN_eV": 1.11, "final-state_part_in_r²SCAN_eV": -3.39}], "in_r²SCAN": {"bader_charge_without_and_with_the_hole_e": [0.26, -0.67], "species'_gain_of_bader_electrons_with_the_hole": 0.8, "correction_for_the_hole's_images_already_included_eV": 0.0}}, {"line": "C 1s", "atom": "C3", "which_is": "C in benzaldehyde, bonded to H and 2 C, and to 2 W of the surface", "atoms_like_it_with_itself": 1, "bond_lengths_ang": {"H": [1.11], "C": [1.47, 1.47], "surface W": [2.49, 2.58]}, "height_over_the_clean_face's_outermost_heavy_atom_ang": 2.0, "binding_energy_eV": {"r²SCAN": 284.6, "RPBE": 284.63, "PBEsol": 284.75}, "shifts": [{"from": "free benzaldehyde's C bonded to H and 2 C (the one at 290.76 eV in r²SCAN, 1.39 and 1.39 Å from its heavy neighbours)", "eV": {"r²SCAN": -1.24, "RPBE": -1.32, "PBEsol": -1.17}, "initial-state_part_in_r²SCAN_eV": 1.65, "final-state_part_in_r²SCAN_eV": -2.89}], "in_r²SCAN": {"bader_charge_without_and_with_the_hole_e": [-0.32, -1.22], "species'_gain_of_bader_electrons_with_the_hole": 0.81, "correction_for_the_hole's_images_already_included_eV": 0.0}}, {"line": "C 1s", "atom": "C4", "which_is": "C in benzaldehyde, bonded to H and 2 C, and to W of the surface", "atoms_like_it_with_itself": 2, "bond_lengths_ang": {"H": [1.08], "C": [1.44, 1.47], "surface W": [2.19]}, "height_over_the_clean_face's_outermost_heavy_atom_ang": 2.2, "binding_energy_eV": {"r²SCAN": 283.89, "RPBE": 283.92, "PBEsol": 284.03}, "shifts": [{"from": "free benzaldehyde's C bonded to H and 2 C (the mean of 2 such atoms, at 290.75 eV in r²SCAN)", "eV": {"r²SCAN": -1.94, "RPBE": -2.03, "PBEsol": -1.88}, "initial-state_part_in_r²SCAN_eV": 0.88, "final-state_part_in_r²SCAN_eV": -2.82}], "in_r²SCAN": {"bader_charge_without_and_with_the_hole_e": [-0.14, -1.26], "species'_gain_of_bader_electrons_with_the_hole": 0.86, "correction_for_the_hole's_images_already_included_eV": -0.01}}, {"line": "C 1s", "atom": "C5", "which_is": "C in benzaldehyde, bonded to H and 2 C, and to W of the surface", "atoms_like_it_with_itself": 2, "bond_lengths_ang": {"H": [1.09], "C": [1.44, 1.45], "surface W": [2.52]}, "height_over_the_clean_face's_outermost_heavy_atom_ang": 2.2, "binding_energy_eV": {"r²SCAN": 284.71, "RPBE": 284.7, "PBEsol": 284.8}, "shifts": [{"from": "free benzaldehyde's C bonded to H and 2 C (the one at 290.79 eV in r²SCAN, 1.39 and 1.39 Å from its heavy neighbours)", "eV": {"r²SCAN": -1.16, "RPBE": -1.29, "PBEsol": -1.15}, "initial-state_part_in_r²SCAN_eV": 1.67, "final-state_part_in_r²SCAN_eV": -2.83}], "in_r²SCAN": {"bader_charge_without_and_with_the_hole_e": [-0.24, -1.23], "species'_gain_of_bader_electrons_with_the_hole": 0.83, "correction_for_the_hole's_images_already_included_eV": 0.0}}, {"line": "C 1s", "atom": "C6", "which_is": "C in benzaldehyde, bonded to 3 C, and to W of the surface", "atoms_like_it_with_itself": 1, "bond_lengths_ang": {"C": [1.45, 1.46, 1.46], "surface W": [2.18]}, "height_over_the_clean_face's_outermost_heavy_atom_ang": 2.2, "binding_energy_eV": {"r²SCAN": 284.53, "RPBE": 284.54, "PBEsol": 284.68}, "shifts": [{"from": "free benzaldehyde's C bonded to 3 C", "eV": {"r²SCAN": -1.33, "RPBE": -1.45, "PBEsol": -1.3}, "initial-state_part_in_r²SCAN_eV": 1.55, "final-state_part_in_r²SCAN_eV": -2.88}], "in_r²SCAN": {"bader_charge_without_and_with_the_hole_e": [-0.19, -1.26], "species'_gain_of_bader_electrons_with_the_hole": 0.89, "correction_for_the_hole's_images_already_included_eV": 0.0}}, {"line": "W 4f7/2", "atom": "W7", "which_is": "surface W bonded to 10 W, and to 3 C of the species", "atoms_like_it_with_itself": 1, "bond_lengths_ang": {"W": "2.73 to 3.20", "species C": [2.2, 2.52, 2.58]}, "height_over_the_clean_face's_outermost_heavy_atom_ang": 0.1, "binding_energy_eV": {"r²SCAN": 31.25, "RPBE": 31.26, "PBEsol": 31.27}, "shifts": [{"from": "the substrate's own line", "eV": {"r²SCAN": -0.14, "RPBE": -0.13, "PBEsol": -0.12}, "initial-state_part_in_r²SCAN_eV": 0.01, "final-state_part_in_r²SCAN_eV": -0.15}], "in_r²SCAN": {"bader_charge_without_and_with_the_hole_e": [0.33, -0.27], "correction_for_the_hole's_images_already_included_eV": 0.0}}, {"line": "W 4f7/2", "atom": "W8", "which_is": "surface W bonded to 10 W, and to 2 C of the species", "atoms_like_it_with_itself": 2, "bond_lengths_ang": {"W": "2.74 to 3.20", "species C": [2.19, 2.51]}, "height_over_the_clean_face's_outermost_heavy_atom_ang": 0.1, "binding_energy_eV": {"r²SCAN": 31.27, "RPBE": 31.27, "PBEsol": 31.28}, "shifts": [{"from": "the substrate's own line", "eV": {"r²SCAN": -0.12, "RPBE": -0.12, "PBEsol": -0.11}, "initial-state_part_in_r²SCAN_eV": 0.01, "final-state_part_in_r²SCAN_eV": -0.13}], "in_r²SCAN": {"bader_charge_without_and_with_the_hole_e": [0.34, -0.26], "correction_for_the_hole's_images_already_included_eV": 0.0}}, {"line": "W 4f7/2", "atom": "W9", "which_is": "surface W bonded to 10 W, and to O of the species", "atoms_like_it_with_itself": 1, "bond_lengths_ang": {"W": "2.71 to 3.26", "species O": [1.97]}, "height_over_the_clean_face's_outermost_heavy_atom_ang": 0.2, "binding_energy_eV": {"r²SCAN": 31.7, "RPBE": 31.67, "PBEsol": 31.67}, "shifts": [{"from": "the substrate's own line", "eV": {"r²SCAN": 0.31, "RPBE": 0.28, "PBEsol": 0.28}, "initial-state_part_in_r²SCAN_eV": 0.47, "final-state_part_in_r²SCAN_eV": -0.16}], "in_r²SCAN": {"bader_charge_without_and_with_the_hole_e": [0.47, -0.09], "correction_for_the_hole's_images_already_included_eV": 0.0}}, {"line": "W 4f7/2", "atom": "W10", "which_is": "surface W bonded to 10 W, and to C of the species", "atoms_like_it_with_itself": 2, "bond_lengths_ang": {"W": "2.68 to 3.17", "species C": [2.49]}, "height_over_the_clean_face's_outermost_heavy_atom_ang": 0.0, "binding_energy_eV": {"r²SCAN": 31.19, "RPBE": 31.21, "PBEsol": 31.22}, "shifts": [{"from": "the substrate's own line", "eV": {"r²SCAN": -0.2, "RPBE": -0.18, "PBEsol": -0.17}, "initial-state_part_in_r²SCAN_eV": -0.03, "final-state_part_in_r²SCAN_eV": -0.17}], "in_r²SCAN": {"bader_charge_without_and_with_the_hole_e": [0.11, -0.47], "correction_for_the_hole's_images_already_included_eV": 0.0}}], "agreement_of_the_functionals": {"shifts_whose_sign_they_agree_on": 10, "shifts_whose_sign_they_disagree_on": 0, "their_mean_span": "0.11 eV, or 10% of the shifts' mean size"}, "clean_face's_top_atoms'_binding_energies_in_r²SCAN_eV": ["W bonded to 10 W, 0.0 Å deep: 31.16", "W bonded to 14 W, 2.2 Å deep: 31.40"], "structure": {"about": "In Å, with z along the outward normal. The atoms with lines are numbered, and the rest of the species and the slab's nearest atoms follow.", "cell_ang": [[10.951, 0.0, 0.0], [-3.65, 10.325, 0.0], [0.0, 0.0, 20.0]], "atoms": ["O1 0.00 0.00 0.00", "C2 -0.11 -1.36 -0.16", "C3 3.40 -3.84 -0.14", "C4 2.11 -4.48 0.12", "C5 2.39 -1.59 0.03", "C6 1.07 -2.18 0.08", "W7 3.71 -2.13 -2.05", "W8 1.85 -4.74 -2.04", "W9 0.03 0.46 -1.92", "W10 4.63 -4.74 -2.11", "C 0.95 -3.63 0.03", "C 3.57 -2.41 0.13", "H -1.08 -1.78 0.21", "H -0.01 -4.04 0.35", "H 2.06 -5.38 0.72", "H 4.27 -4.45 0.15", "H 4.43 -2.05 0.67", "H 2.45 -0.54 0.35", "W 0.90 -2.17 -2.09", "W -1.82 -2.15 -2.12", "W 5.51 -3.43 -4.28", "W 3.68 -6.01 -4.28", "W 5.50 -7.30 -2.14", "W 7.33 -4.72 -2.12", "W -0.87 3.01 -2.14", "W 2.79 0.45 -2.16", "W 6.44 -2.13 -2.13", "W -0.89 -4.76 -2.16", "W 4.61 -0.85 -4.31", "W -2.73 0.44 -2.14", "W 0.95 -6.03 -4.31", "W 2.77 -3.44 -4.30", "W -0.86 -0.86 -4.27", "W 0.95 1.73 -4.31", "W 6.43 -6.01 -4.29", "W 5.51 0.44 -2.15", "W 0.04 -7.31 -2.14", "W 0.04 -3.46 -4.30", "W 1.86 -0.84 -4.28", "W -1.76 1.71 -4.28"]}, "run_times": ["the ground state of a slab in VASP, in PBEsol and then RPBE and then r²SCAN (78 atoms): 7,608 s on 16 vCPUs (AMD EPYC).", "a core hole of a slab in VASP, in PBEsol and then RPBE and then r²SCAN, 10 runs (78 atoms): 3,274 to 7,399 s each on 16 vCPUs (AMD EPYC, Intel Xeon)."]}